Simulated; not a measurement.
{"formula": "Bi2CuTiO6", "space_group": "P2_1/c", "property": "magnetic ordering temperature, exchange couplings and magnons", "method": {"name": "r²SCAN+U (U = 3 eV on Cu and 1.4 eV on Ti) fit to collinear orders' energies, with a classical Monte Carlo", "program": "The DFT code and UppASD 6.0.2", "known_error": "Our tests had too few crystals with such spins to give its error."}, "notes": ["The couplings are from the energies of collinear orders, with the relaxed crystal held. 17 runs were made, in cells of up to 40 atoms. The k-meshes have 18 to 36 points.", "The magnons are from linear spin-wave theory without anisotropy.", "Without a U, this fit gave KCuF₃ five times its measured temperature, so with spins on Cu its temperatures may be far too high.", "The Curie–Weiss temperature is much rougher than an ordering temperature, and can have the wrong sign where couplings compete.", "A coupling's neighbours are the number of such pairs that an atom of its first site has, on average.", "With the same couplings, quantum spins S would have mean-field and Curie–Weiss temperatures (S + 1)/S times as large as these classical ones.", "With a U the couplings and magnons may still be too strong. Classical spins order too low, which can hide that in the temperature.", "The values leave out spin–orbit coupling.", "The remaining notes are on the crystal's structure and ground state.", "In our tests on ten oxides and oxychlorides of divalent Cu, the gap in r²SCAN with a U missed measured ones by 0.4 eV on average, and was from 1.0 too narrow to 0.4 too wide.", "r²SCAN+U can choose the wrong magnetic order, or give one to a crystal that really has none.", "Where Cu is beyond divalent, the gap and the moments can be false: r²SCAN with a U gave both to LaCuO₃, whose films are paramagnetic metals (Wang et al., arXiv:2504.07369, 2025)."], "caution": "Some of these results are doubtful; see the notes after them.", "structure": {"cell": {"a": 5.323, "b": 5.515, "c": 9.806, "beta": 121.38}, "sites": [["Bi", "4e", 0.2205, 0.0469, 0.7396], ["Cu", "2a", 0, 0, 0], ["Ti", "2d", 0.5, 0, 0.5], ["O", "4e", 0.1569, 0.2028, 0.4565], ["O", "4e", 0.237, 0.7116, 0.4379], ["O", "4e", 0.3868, 0.0422, 0.2776]], "relaxed_in": "r²SCAN+U (U = 3 eV on Cu and 1.4 eV on Ti)", "starting_structure": "a calculated one from the Alexandria database"}, "values": {"neel_temperature_K": 9.7, "mean_field_temperature_K": 22, "curie_weiss_temperature_K": -17, "model_keeps_the_order": true, "magnon_bandwidth_meV": 13, "fastest_magnon_speed_km_per_s": 8.7, "slowest_magnon_speed_km_per_s": 0.72, "mean_spins_with_what_they_induce_μB": {"Cu": 1.0}, "chief_couplings": [{"pair": "Cu–Cu", "distance_Å": 5.32, "neighbours": 2, "spins": "opposed", "J_meV": -0.15}, {"pair": "Cu–Cu", "distance_Å": 5.51, "neighbours": 2, "spins": "parallel", "J_meV": 0.3}, {"pair": "Cu–Cu", "distance_Å": 5.63, "neighbours": 4, "spins": "opposed", "J_meV": 0.01}, {"pair": "Cu–Cu", "distance_Å": 5.73, "neighbours": 4, "spins": "parallel", "J_meV": 0.03}, {"pair": "Cu–Cu", "distance_Å": 7.66, "neighbours": 2, "spins": "opposed", "J_meV": -2.38}]}, "ground_state": {"method": "r²SCAN+U", "program": "dft", "energy_above_hull_meV_per_atom": 78, "magnetic_order": "antiferromagnetic"}, "notes_on_the_results": {"notes": ["They are fitted to E = −Σ J e·e over pairs of unit vectors, so a positive J favours parallel spins. There are 6 couplings, out to 8.4 Å, which take in those of longer bonds. Of the couplings, 1 is too small to tell from none, and taken as none. The fit has no separate term for one bond within that reach, at 7.66 Å, so its coupling is either missing or taken in by others. The fit misses the energies by 0.01 meV per spin, where those energies span 5.4 meV per spin.", "All of one atom's couplings add up to: Cu +5.72 meV. In such a sum each counts as positive where it favours this order. In the model, parallel spins lie 5.0 meV per spin above this order, with the structure held.", "In the model this order is stable against every small turn, so no spiral, canting or other order lies lower.", "In one direction its order has next to no stiffness, since its layers or chains are hardly coupled or since couplings cancel, and a lone layer or chain of such spins never quite orders. So the Monte Carlo's figure is only an estimate: the temperature at which the order spreads across the finite sample that was simulated, or across one of its layers. Whether and where the real crystal orders would depend on its anisotropy and on quantum fluctuations, which are left out."]}, "run_times": {"this_property": ["r²SCAN+U single point, 16 runs (spin-polarised): from 10 s (20 atoms, 36 k-points) to 34 s (40 atoms, 3×3×3 k-mesh) on 16 vCPUs, summing to 5.4 min.", "r²SCAN+U single point (20 atoms, 36 k-points, spin-polarised): 17 s on 4 vCPUs (AMD EPYC).", "UppASD, classical Heisenberg Monte Carlo temperature scan with the model's ground state and spin waves (4 spins and 28 couplings per cell, supercells of some thousands of spins): 46 s on 16 vCPUs (AMD EPYC).", "Together these used 1.7 vCPU-hours."]}}